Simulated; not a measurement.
{"formula": "InAlP2", "space_group": "P-4m2", "property": "surface energy and band edges", "of": {"face": "(1 0 0)", "terminations": ["InP, with AlP at 2.01 Å beneath it as cut", "AlP, with InP at 2.01 Å beneath it as cut"]}, "method": {"name": "r²SCAN on a slab, with HSE06 for the band edges that are marked so", "program": "dft", "known_error": "In our tests on ten faces, ionisation energies were on average 0.4 eV off in HSE06 and 0.8 in r²SCAN, and up to 1.1 and 1.7 too low (MgO), and seven faces' affinities 0.3 and 0.4 eV off on average, and up to 0.9 and 1.2; the surface energy is untested."}, "notes": ["The band edges are the crystal's own, and leave out the face's states in the gap, which either side may hold.", "The cut breaks 4.4 Al–P (2.39 Å) and 4.4 In–P (2.54 Å) bonds per nm², for the two new faces together.", "The slab's two sides differ, so its energy and stress are their means, and any pair of numbers is in the order of the terminations.", "The slab is bare and stoichiometric. A learned potential (PET-OMat) chose its cut and starting positions, from which r²SCAN relaxed it, with its middle held. A reconstruction may have been missed.", "The remaining notes are on the crystal's structure and ground state.", "The gap in r²SCAN is typically 20 to 30% too narrow, by our tests."], "caution": "The crystal's structure or ground state is in some doubt; see the notes after the results.", "values": {"mean_surface_energy_J_per_m2": 0.86, "ionisation_energy_eV": [5.5, 5.69], "electron_affinity_eV": [3.58, 3.77], "ionisation_energy_hse06_eV": [5.71, 5.92], "electron_affinity_hse06_eV": [3.44, 3.65], "empty_surface_states_below_conduction_bottom_eV": 0.63, "mean_tensile_surface_stress_averaged_over_directions_N_per_m": 0.5, "outer_atoms_move_out_from_slab_middle_A": [{"In": -0.42, "P": 0.13}, {"Al": -0.44, "P": 0.24}]}, "structure": {"cell": {"a": 4.017, "c": 5.693}, "sites": [["In", "1a", 0, 0, 0], ["Al", "1c", 0.5, 0.5, 0.5], ["P", "2g", 0, 0.5, 0.2725]], "relaxed_in": "r²SCAN", "starting_structure": "a calculated one, made by putting other elements into a structure from the Materials Project or the Crystallography Open Database and relaxing it with the learned potential PET-OMat", "slab": {"atoms": 24, "thickness_A": 24.1, "surface_cell": {"a": 4.02, "b": 5.69, "gamma": 90.0}}}, "ground_state": {"method": "r²SCAN", "program": "dft", "energy_above_hull_meV_per_atom": 14, "magnetic_order": "none"}, "notes_on_the_results": {"notes": ["The remaining notes are on the crystal's structure and ground state.", "Another structure of this formula, one from Alexandria in space group I-42d, lies 14 meV per atom below the crystal."]}, "run_times": {"this_property": ["The learned potential PET-OMat, first guess at the structure, which DFT may not use (4 atoms): 6 s on 4 vCPUs (Intel Xeon).", "The learned potential PET-OMat, screening and relaxations of candidate slabs, 3 runs (at most 128 atoms): from 24 s (1 face) to 3.0 min (12 faces) on 16 vCPUs, summing to 3.9 min.", "r²SCAN single point, 12 runs: from 6 s (8 atoms, 80 k-points) to 36 s (24 atoms, 20 k-points, cell with vacuum) on 4 vCPUs (AMD EPYC), summing to 3.6 min.", "r²SCAN single point (40 atoms, 12 k-points, cell with vacuum): 20 s on 16 vCPUs (AMD EPYC).", "r²SCAN relaxation in a fixed cell, 6 runs (cell with vacuum): from 10 s (16 atoms, 12 k-points, 5 steps) to 21 s (40 atoms, 6 k-points, 6 steps) on 16 vCPUs (AMD EPYC), summing to 85 s.", "r²SCAN single point with band energies, 3 runs (cell with vacuum): from 21 s (32 atoms, 16 k-points, bands at 17 k-points) to 44 s (24 atoms, 20 k-points, bands at 33 k-points) on 16 vCPUs (AMD EPYC), summing to 1.8 min.", "r²SCAN single point with band energies, 2 runs (4 atoms, bands at 1 k-point): 5 s (108 k-points) and 5 s (72 k-points) on 4 vCPUs (AMD EPYC).", "HSE06 single point with band energies (4 atoms, 108 k-points, bands at 2 k-points): 6 s on 16 vCPUs (AMD EPYC).", "HSE06 single point, 3 runs (cell with vacuum): from 93 s (16 atoms, 9 k-points) to 6.4 min (28 atoms, 6 k-points) on 16 vCPUs (AMD EPYC), summing to 9.7 min.", "Together these used 4.9 vCPU-hours.", "These runs were for 3 cuts of its faces together."]}}